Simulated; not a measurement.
{"series": "Core levels after adsorption of EtOH on monoclinic HfO₂(-111)", "what_changes": "how the surface is ended", "about": "These values are gathered from the members' own records, and the series may have further members that aren't given here. A pair of members is compared in the methods that have both. The methods disagree on it if two put it in opposite orders, each by more than any stated margin, and it's otherwise too close to tell if one is within that margin. Signs are counted likewise. A percentage is null where the mean size is within the margin. Agreement between methods doesn't show that they're right.", "quantities": [{"quantity": "O 1s binding energy from the clean face's vacuum level, in eV", "methods_and_checks": ["Plane-wave PAW DFT in VASP 6.6.1, as the difference of total energies with and without a core hole, corrected on a surface for the hole's periodic images. Each functional takes the same structure, which r²SCAN+rVV10 in our DFT code relaxed, mostly from a learned potential's proposal. Each element's binding energies are tied to one measured line, so the functionals' agreement on their size shows little, and it's their changes between members that test them. The runs have a frozen core, and on our test molecules r²SCAN's 2p shifts of Al, Si, P and S were on average 6 to 7% larger than all-electron PySCF's, by up to 0.6 eV, and some metals' were off by as large a share or more. A small shift whose initial- and final-state parts nearly cancel can be off by a larger one. A member with unlike atoms of an element gives the sort that its note names. Unless the quantity names an element, that atom can be of another element from one member to the next, as the one that binds comes first. Outside metals each face has its own zero, its vacuum level, so a change of binding energy between faces includes that of their potentials, and spectra wouldn't show it as it stands. Members can differ in their site and coverage, and their own records have the known errors."], "members": [{"member": "bare monoclinic HfO₂(-111)", "note": "1s of O in EtOH, bonded to H and C, and to Hf of the surface; its sort is unchecked against measurements", "r²SCAN": 537.75, "HSE06": 537.74, "PBEsol": 537.81}, {"member": "fluorinated monoclinic HfO₂(-111), with 18.3 F per nm²", "note": "1s of O in EtOH, bonded to H and C, and to Hf of the surface; its sort is unchecked against measurements", "r²SCAN": 539.78, "HSE06": 539.83, "PBEsol": 539.73}, {"member": "hydroxylated monoclinic HfO₂(-111), with 2.3 terminal OH and 2.3 bridging OH per nm²", "note": "1s of O in EtOH, bonded to H and C, and to Hf of the surface; its sort is unchecked against measurements", "r²SCAN": 537.82, "HSE06": 537.83, "PBEsol": 537.83}, {"member": "hydroxylated monoclinic HfO₂(-111), with 2.3 terminal OH, 2.3 bridging OH and 2.3 H₂O per nm²", "note": "1s of O in EtOH, bonded to H and C, and to Hf of the surface; its sort is unchecked against measurements", "r²SCAN": 538.39, "HSE06": 538.4, "PBEsol": 538.37}], "agreement": {"margin": 0.1, "all methods": {"on_each_member's_sign": {"agree": 4, "disagree": 0}, "on_each_pair's_order": {"agree": 5, "disagree": 0, "too_close_to_tell": 1}}, "HSE06 against r²SCAN": {"on_each_member's_sign": {"agree": 4, "disagree": 0}, "on_each_pair's_order": {"agree": 5, "disagree": 0, "too_close_to_tell": 1}, "mean_difference": 0.015, "mean_absolute_difference_as_percent_of_the_mean_size": 0.0, "mean_absolute_difference_in_changes_between_members_as_percent_of_their_mean_size": 2.7}, "PBEsol against r²SCAN": {"on_each_member's_sign": {"agree": 4, "disagree": 0}, "on_each_pair's_order": {"agree": 5, "disagree": 0, "too_close_to_tell": 1}, "mean_difference": 0.0, "mean_absolute_difference_as_percent_of_the_mean_size": 0.0, "mean_absolute_difference_in_changes_between_members_as_percent_of_their_mean_size": 5.4}}}, {"quantity": "shift from free EtOH's O bonded to H and C, in eV", "methods_and_checks": ["Plane-wave PAW DFT in VASP 6.6.1, as the difference of total energies with and without a core hole, corrected on a surface for the hole's periodic images. Each functional takes the same structure, which r²SCAN+rVV10 in our DFT code relaxed, mostly from a learned potential's proposal. Each element's binding energies are tied to one measured line, so the functionals' agreement on their size shows little, and it's their changes between members that test them. The runs have a frozen core, and on our test molecules r²SCAN's 2p shifts of Al, Si, P and S were on average 6 to 7% larger than all-electron PySCF's, by up to 0.6 eV, and some metals' were off by as large a share or more. A small shift whose initial- and final-state parts nearly cancel can be off by a larger one. A member with unlike atoms of an element gives the sort that its note names. Unless the quantity names an element, that atom can be of another element from one member to the next, as the one that binds comes first. Outside metals each face has its own zero, its vacuum level, so a change of binding energy between faces includes that of their potentials, and spectra wouldn't show it as it stands. Members can differ in their site and coverage, and their own records have the known errors."], "members": [{"member": "bare monoclinic HfO₂(-111)", "note": "1s of O in EtOH, bonded to H and C, and to Hf of the surface; counted from free EtOH's O bonded to H and C; its sort is unchecked against measurements", "r²SCAN": -1.01, "HSE06": -1.02, "PBEsol": -1.02}, {"member": "fluorinated monoclinic HfO₂(-111), with 18.3 F per nm²", "note": "1s of O in EtOH, bonded to H and C, and to Hf of the surface; counted from free EtOH's O bonded to H and C; its sort is unchecked against measurements", "r²SCAN": 1.01, "HSE06": 1.07, "PBEsol": 0.9}, {"member": "hydroxylated monoclinic HfO₂(-111), with 2.3 terminal OH and 2.3 bridging OH per nm²", "note": "1s of O in EtOH, bonded to H and C, and to Hf of the surface; counted from free EtOH's O bonded to H and C; its sort is unchecked against measurements", "r²SCAN": -0.94, "HSE06": -0.93, "PBEsol": -1.0}, {"member": "hydroxylated monoclinic HfO₂(-111), with 2.3 terminal OH, 2.3 bridging OH and 2.3 H₂O per nm²", "note": "1s of O in EtOH, bonded to H and C, and to Hf of the surface; counted from free EtOH's O bonded to H and C; its sort is unchecked against measurements", "r²SCAN": -0.37, "HSE06": -0.36, "PBEsol": -0.46}], "agreement": {"margin": 0.1, "all methods": {"on_each_member's_sign": {"agree": 4, "disagree": 0}, "on_each_pair's_order": {"agree": 5, "disagree": 0, "too_close_to_tell": 1}}, "HSE06 against r²SCAN": {"on_each_member's_sign": {"agree": 4, "disagree": 0}, "on_each_pair's_order": {"agree": 5, "disagree": 0, "too_close_to_tell": 1}, "mean_difference": 0.0175, "mean_absolute_difference_as_percent_of_the_mean_size": 2.7, "mean_absolute_difference_in_changes_between_members_as_percent_of_their_mean_size": 3.2}, "PBEsol against r²SCAN": {"on_each_member's_sign": {"agree": 4, "disagree": 0}, "on_each_pair's_order": {"agree": 5, "disagree": 0, "too_close_to_tell": 1}, "mean_difference": -0.0675, "mean_absolute_difference_as_percent_of_the_mean_size": 8.1, "mean_absolute_difference_in_changes_between_members_as_percent_of_their_mean_size": 5.0}}}, {"quantity": "C 1s binding energy from the clean face's vacuum level, in eV", "methods_and_checks": ["Plane-wave PAW DFT in VASP 6.6.1, as the difference of total energies with and without a core hole, corrected on a surface for the hole's periodic images. Each functional takes the same structure, which r²SCAN+rVV10 in our DFT code relaxed, mostly from a learned potential's proposal. Each element's binding energies are tied to one measured line, so the functionals' agreement on their size shows little, and it's their changes between members that test them. The runs have a frozen core, and on our test molecules r²SCAN's 2p shifts of Al, Si, P and S were on average 6 to 7% larger than all-electron PySCF's, by up to 0.6 eV, and some metals' were off by as large a share or more. A small shift whose initial- and final-state parts nearly cancel can be off by a larger one. A member with unlike atoms of an element gives the sort that its note names. Unless the quantity names an element, that atom can be of another element from one member to the next, as the one that binds comes first. Outside metals each face has its own zero, its vacuum level, so a change of binding energy between faces includes that of their potentials, and spectra wouldn't show it as it stands. Members can differ in their site and coverage, and their own records have the known errors."], "members": [{"member": "bare monoclinic HfO₂(-111)", "note": "1s of C in EtOH, bonded to 2 H, O and C; its sort is unchecked against measurements", "r²SCAN": 291.89, "HSE06": 291.95, "PBEsol": 291.84}, {"member": "fluorinated monoclinic HfO₂(-111), with 18.3 F per nm²", "note": "1s of C in EtOH, bonded to 2 H, O and C; its sort is unchecked against measurements", "r²SCAN": 292.87, "HSE06": 292.97, "PBEsol": 292.79}, {"member": "hydroxylated monoclinic HfO₂(-111), with 2.3 terminal OH and 2.3 bridging OH per nm²", "note": "1s of C in EtOH, bonded to 2 H, O and C; its sort is unchecked against measurements", "r²SCAN": 291.52, "HSE06": 291.58, "PBEsol": 291.45}, {"member": "hydroxylated monoclinic HfO₂(-111), with 2.3 terminal OH, 2.3 bridging OH and 2.3 H₂O per nm²", "note": "1s of C in EtOH, bonded to 2 H, O and C; its sort is unchecked against measurements", "r²SCAN": 291.96, "HSE06": 292.04, "PBEsol": 291.88}], "agreement": {"margin": 0.1, "all methods": {"on_each_member's_sign": {"agree": 4, "disagree": 0}, "on_each_pair's_order": {"agree": 5, "disagree": 0, "too_close_to_tell": 1}}, "HSE06 against r²SCAN": {"on_each_member's_sign": {"agree": 4, "disagree": 0}, "on_each_pair's_order": {"agree": 5, "disagree": 0, "too_close_to_tell": 1}, "mean_difference": 0.075, "mean_absolute_difference_as_percent_of_the_mean_size": 0.0, "mean_absolute_difference_in_changes_between_members_as_percent_of_their_mean_size": 3.4}, "PBEsol against r²SCAN": {"on_each_member's_sign": {"agree": 4, "disagree": 0}, "on_each_pair's_order": {"agree": 5, "disagree": 0, "too_close_to_tell": 1}, "mean_difference": -0.07, "mean_absolute_difference_as_percent_of_the_mean_size": 0.0, "mean_absolute_difference_in_changes_between_members_as_percent_of_their_mean_size": 2.4}}}, {"quantity": "shift from free EtOH's C bonded to 2 H, O and C, in eV", "methods_and_checks": ["Plane-wave PAW DFT in VASP 6.6.1, as the difference of total energies with and without a core hole, corrected on a surface for the hole's periodic images. Each functional takes the same structure, which r²SCAN+rVV10 in our DFT code relaxed, mostly from a learned potential's proposal. Each element's binding energies are tied to one measured line, so the functionals' agreement on their size shows little, and it's their changes between members that test them. The runs have a frozen core, and on our test molecules r²SCAN's 2p shifts of Al, Si, P and S were on average 6 to 7% larger than all-electron PySCF's, by up to 0.6 eV, and some metals' were off by as large a share or more. A small shift whose initial- and final-state parts nearly cancel can be off by a larger one. A member with unlike atoms of an element gives the sort that its note names. Unless the quantity names an element, that atom can be of another element from one member to the next, as the one that binds comes first. Outside metals each face has its own zero, its vacuum level, so a change of binding energy between faces includes that of their potentials, and spectra wouldn't show it as it stands. Members can differ in their site and coverage, and their own records have the known errors."], "members": [{"member": "bare monoclinic HfO₂(-111)", "note": "1s of C in EtOH, bonded to 2 H, O and C; counted from free EtOH's C bonded to 2 H, O and C; its sort is unchecked against measurements", "r²SCAN": -0.45, "HSE06": -0.43, "PBEsol": -0.52}, {"member": "fluorinated monoclinic HfO₂(-111), with 18.3 F per nm²", "note": "1s of C in EtOH, bonded to 2 H, O and C; counted from free EtOH's C bonded to 2 H, O and C; its sort is unchecked against measurements", "r²SCAN": 0.53, "HSE06": 0.59, "PBEsol": 0.43}, {"member": "hydroxylated monoclinic HfO₂(-111), with 2.3 terminal OH and 2.3 bridging OH per nm²", "note": "1s of C in EtOH, bonded to 2 H, O and C; counted from free EtOH's C bonded to 2 H, O and C; its sort is unchecked against measurements", "r²SCAN": -0.82, "HSE06": -0.8, "PBEsol": -0.9}, {"member": "hydroxylated monoclinic HfO₂(-111), with 2.3 terminal OH, 2.3 bridging OH and 2.3 H₂O per nm²", "note": "1s of C in EtOH, bonded to 2 H, O and C; counted from free EtOH's C bonded to 2 H, O and C; its sort is unchecked against measurements", "r²SCAN": -0.38, "HSE06": -0.34, "PBEsol": -0.48}], "agreement": {"margin": 0.1, "all methods": {"on_each_member's_sign": {"agree": 4, "disagree": 0}, "on_each_pair's_order": {"agree": 5, "disagree": 0, "too_close_to_tell": 1}}, "HSE06 against r²SCAN": {"on_each_member's_sign": {"agree": 4, "disagree": 0}, "on_each_pair's_order": {"agree": 5, "disagree": 0, "too_close_to_tell": 1}, "mean_difference": 0.035, "mean_absolute_difference_as_percent_of_the_mean_size": 6.4, "mean_absolute_difference_in_changes_between_members_as_percent_of_their_mean_size": 3.4}, "PBEsol against r²SCAN": {"on_each_member's_sign": {"agree": 4, "disagree": 0}, "on_each_pair's_order": {"agree": 5, "disagree": 0, "too_close_to_tell": 1}, "mean_difference": -0.0875, "mean_absolute_difference_as_percent_of_the_mean_size": 16.1, "mean_absolute_difference_in_changes_between_members_as_percent_of_their_mean_size": 2.7}}}, {"quantity": "shift from free EtOH's C bonded to 3 H and C, in eV", "methods_and_checks": ["Plane-wave PAW DFT in VASP 6.6.1, as the difference of total energies with and without a core hole, corrected on a surface for the hole's periodic images. Each functional takes the same structure, which r²SCAN+rVV10 in our DFT code relaxed, mostly from a learned potential's proposal. Each element's binding energies are tied to one measured line, so the functionals' agreement on their size shows little, and it's their changes between members that test them. The runs have a frozen core, and on our test molecules r²SCAN's 2p shifts of Al, Si, P and S were on average 6 to 7% larger than all-electron PySCF's, by up to 0.6 eV, and some metals' were off by as large a share or more. A small shift whose initial- and final-state parts nearly cancel can be off by a larger one. A member with unlike atoms of an element gives the sort that its note names. Unless the quantity names an element, that atom can be of another element from one member to the next, as the one that binds comes first. Outside metals each face has its own zero, its vacuum level, so a change of binding energy between faces includes that of their potentials, and spectra wouldn't show it as it stands. Members can differ in their site and coverage, and their own records have the known errors."], "members": [{"member": "bare monoclinic HfO₂(-111)", "note": "1s of C in EtOH, bonded to 3 H and C; counted from free EtOH's C bonded to 3 H and C; its sort is unchecked against measurements", "r²SCAN": -0.27, "HSE06": -0.25, "PBEsol": -0.35}, {"member": "fluorinated monoclinic HfO₂(-111), with 18.3 F per nm²", "note": "1s of C in EtOH, bonded to 3 H and C; counted from free EtOH's C bonded to 3 H and C; its sort is unchecked against measurements", "r²SCAN": 0.33, "HSE06": 0.35, "PBEsol": 0.25}, {"member": "hydroxylated monoclinic HfO₂(-111), with 2.3 terminal OH and 2.3 bridging OH per nm²", "note": "1s of C in EtOH, bonded to 3 H and C; counted from free EtOH's C bonded to 3 H and C; its sort is unchecked against measurements", "r²SCAN": -0.37, "HSE06": -0.36, "PBEsol": -0.44}, {"member": "hydroxylated monoclinic HfO₂(-111), with 2.3 terminal OH, 2.3 bridging OH and 2.3 H₂O per nm²", "note": "1s of C in EtOH, bonded to 3 H and C; counted from free EtOH's C bonded to 3 H and C; its sort is unchecked against measurements", "r²SCAN": -0.09, "HSE06": -0.07, "PBEsol": -0.17}], "agreement": {"margin": 0.1, "all methods": {"on_each_member's_sign": {"agree": 3, "disagree": 0, "too_close_to_tell": 1}, "on_each_pair's_order": {"agree": 5, "disagree": 0, "too_close_to_tell": 1}}, "HSE06 against r²SCAN": {"on_each_member's_sign": {"agree": 3, "disagree": 0, "too_close_to_tell": 1}, "on_each_pair's_order": {"agree": 5, "disagree": 0, "too_close_to_tell": 1}, "mean_difference": 0.0175, "mean_absolute_difference_as_percent_of_the_mean_size": 6.6, "mean_absolute_difference_in_changes_between_members_as_percent_of_their_mean_size": 1.3}, "PBEsol against r²SCAN": {"on_each_member's_sign": {"agree": 3, "disagree": 0, "too_close_to_tell": 1}, "on_each_pair's_order": {"agree": 5, "disagree": 0, "too_close_to_tell": 1}, "mean_difference": -0.0775, "mean_absolute_difference_as_percent_of_the_mean_size": 29.2, "mean_absolute_difference_in_changes_between_members_as_percent_of_their_mean_size": 1.3}}}, {"quantity": "shift from the substrate's own line, of a surface atom that the species has changed, in eV", "methods_and_checks": ["Plane-wave PAW DFT in VASP 6.6.1, as the difference of total energies with and without a core hole, corrected on a surface for the hole's periodic images. Each functional takes the same structure, which r²SCAN+rVV10 in our DFT code relaxed, mostly from a learned potential's proposal. Each element's binding energies are tied to one measured line, so the functionals' agreement on their size shows little, and it's their changes between members that test them. The runs have a frozen core, and on our test molecules r²SCAN's 2p shifts of Al, Si, P and S were on average 6 to 7% larger than all-electron PySCF's, by up to 0.6 eV, and some metals' were off by as large a share or more. A small shift whose initial- and final-state parts nearly cancel can be off by a larger one. A member with unlike atoms of an element gives the sort that its note names. Unless the quantity names an element, that atom can be of another element from one member to the next, as the one that binds comes first. Outside metals each face has its own zero, its vacuum level, so a change of binding energy between faces includes that of their potentials, and spectra wouldn't show it as it stands. Members can differ in their site and coverage, and their own records have the known errors."], "members": [{"member": "bare monoclinic HfO₂(-111)", "note": "4f7/2 of surface Hf bonded to 6 O, and to O of the species; its sort is unchecked against measurements", "r²SCAN": 0.07, "HSE06": 0.09, "PBEsol": 0.06}, {"member": "fluorinated monoclinic HfO₂(-111), with 18.3 F per nm²", "note": "4f7/2 of surface Hf bonded to 3 O and 4 F, and to O of the species; its sort is unchecked against measurements", "r²SCAN": 1.0, "HSE06": 1.04, "PBEsol": 0.94}, {"member": "hydroxylated monoclinic HfO₂(-111), with 2.3 terminal OH and 2.3 bridging OH per nm²", "note": "4f7/2 of surface Hf bonded to 6 O, and to O of the species; its sort is unchecked against measurements", "r²SCAN": 0.16, "HSE06": 0.18, "PBEsol": 0.15}, {"member": "hydroxylated monoclinic HfO₂(-111), with 2.3 terminal OH, 2.3 bridging OH and 2.3 H₂O per nm²", "note": "4f7/2 of surface Hf bonded to 6 O, and to O of the species; its sort is unchecked against measurements", "r²SCAN": 0.26, "HSE06": 0.29, "PBEsol": 0.24}], "agreement": {"margin": 0.1, "all methods": {"on_each_member's_sign": {"agree": 3, "disagree": 0, "too_close_to_tell": 1}, "on_each_pair's_order": {"agree": 4, "disagree": 0, "too_close_to_tell": 2}}, "HSE06 against r²SCAN": {"on_each_member's_sign": {"agree": 3, "disagree": 0, "too_close_to_tell": 1}, "on_each_pair's_order": {"agree": 4, "disagree": 0, "too_close_to_tell": 2}, "mean_difference": 0.0275, "mean_absolute_difference_as_percent_of_the_mean_size": 7.4, "mean_absolute_difference_in_changes_between_members_as_percent_of_their_mean_size": 2.4}, "PBEsol against r²SCAN": {"on_each_member's_sign": {"agree": 3, "disagree": 0, "too_close_to_tell": 1}, "on_each_pair's_order": {"agree": 4, "disagree": 0, "too_close_to_tell": 2}, "mean_difference": -0.025, "mean_absolute_difference_as_percent_of_the_mean_size": 6.7, "mean_absolute_difference_in_changes_between_members_as_percent_of_their_mean_size": 5.5}}}]}